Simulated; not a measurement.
{"formula": "Ta6MnFe5", "space_group": "Immm", "property": "magnetocrystalline anisotropy and orbital moments", "method": {"name": "r²SCAN with spin–orbit coupling, in the projected form, by second variation, summed by tetrahedra", "program": "dft", "known_error": "On 20 ferromagnetic metals in our tests, given their measured structures and orders, it had the measured easy direction for 16 and the anisotropy constant within a factor of two for 10, but another order can reverse its sign. r²SCAN has no unique form for spins that can tilt. On 60 random magnets with small cells, in the DFT code but with smearing, older PAW data and coarser k-meshes, the spin–orbit part in its multicollinear form, which we trust less, differed from the projected form's by a median of 21%, and had the other sign for 6. In the projected form, second variation came within 10% of self-consistent runs for 56 of the 58 of those that had both."}, "notes": ["The anisotropy field is 2K/M, the magnetic hardness is √(K/μ₀M²), and the bound on the energy product is for a coercivity as large as that field.", "With so heavy an element, second variation can be a third off a self-consistent result.", "The anisotropy is for 0 K, and includes the dipolar energy. We haven't tested the orbital moments against measurements.", "An element's sites are numbered as they come in the structure.", "The remaining notes are on the crystal's structure and ground state.", "r²SCAN puts the magnetic metals Cr, Fe and Co too low in energy beside many of their compounds, so one that has been made can seem unstable, most of all where that element is among its competing phases.", "r²SCAN can give a metal moments that are too large, or that the real one lacks, and can choose the wrong order."], "structure": {"cell": {"a": 4.328, "b": 6.099, "c": 13}, "sites": [["Ta", "4g", 0, 0.2492, 0], ["Ta", "8l", 0, 0.2505, 0.3336], ["Mn", "2b", 0, 0.5, 0.5], ["Fe", "2c", 0.5, 0.5, 0], ["Fe", "4i", 0, 0, 0.1659], ["Fe", "4j", 0.5, 0, 0.3331]], "relaxed_in": "r²SCAN", "starting_structure": "a calculated one from the Alexandria database"}, "values": {"anisotropy_constant_MJ_per_m3": 0.76, "anisotropy_energy_meV_per_magnetic_atom": 0.16, "easy_axis": "b", "hard_axis": "a", "direction_is_clear_of_the_k_point_error": true, "anisotropy_field_T": 5.7, "magnetic_hardness_parameter": 2.92, "bound_on_the_energy_product_kJ_per_m3": 22, "spin_magnetisation_T": 0.34, "orbital_moments_μB": {"spins along b": {"Ta2": 0.0, "Mn": 0.003, "Fe1": 0.048, "Fe2": 0.041, "Fe3": 0.04}, "spins along c": {"Ta2": -0.004, "Mn": 0.011, "Fe1": 0.044, "Fe2": 0.045, "Fe3": 0.041}}}, "ground_state": {"method": "r²SCAN", "program": "dft", "energy_above_hull_meV_per_atom": 48, "magnetic_order": "ferromagnetic"}, "notes_on_the_results": {"notes": ["Spin–orbit coupling is added to the collinear state by second variation. In r²SCAN the spin moments within atomic spheres are Ta1 −0.22, Ta2 −0.26, Mn 0.14, Fe1 1.56, Fe2 1.58, Fe3 1.55 μB.", "The easiest direction is b. Spins along c cost 0.163 meV per magnetic atom more, and along a, the hardest, 0.213. The barrier between the first two is K = 0.76 MJ/m³, to within about 0.13 from the k-points and how they are summed.", "In meV per magnetic atom, the energy along c less that along b is made of +0.143 from spin–orbit coupling in second variation with smearing, +0.020 from removing the smearing and +0.000 from the dipolar fields between the atoms (without a sample's shape). Half the change in each element's spin–orbit energy is Ta +0.167, Mn −0.006, Fe −0.016. That splits what two elements cause together equally between them, and would add up to the first part if second order were exact.", "Orbital moments are means over a site's atoms, projected on orthogonalised (Löwdin) atomic orbitals, in second variation, and positive where parallel to the atom's spin.", "The dipolar part is summed over the spin density of the run without spin–orbit coupling. It leaves out each atom's field on itself, taking an atom to be all the points that lie nearest to it.", "In its projected form, r²SCAN sees the spin density only along the direction that is being tested, so a tilt of the spins away from that direction has no exchange field.", "The finest k-mesh has 6,561 points. The directions' energies are summed on it by tetrahedra, which have no smearing but converge more slowly with the k-mesh. The density, the spin and orbital moments and the elements' shares have a Gaussian smearing of 0.1 eV. The PAW data and the cutoff, of 561 eV, are the defaults of the DFT code."]}, "run_times": {"this_property": ["r²SCAN single point (12 atoms, 243 k-points, spin-polarised): 41 s on 8 vCPUs (Intel Xeon).", "NumPy and SciPy, dipolar sum over the spin density: 4 s on 8 vCPUs (Intel Xeon).", "r²SCAN single point with force-theorem magnetic anisotropy, continued from the converged state, 2 runs (12 atoms, 243 k-points, spin-polarised): 6.5 min (1,944-point k-mesh for the non-self-consistent bands) and 16 min (6,561-point k-mesh for the non-self-consistent bands) on 8 vCPUs (Intel Xeon).", "Together these used 3.1 vCPU-hours."]}}